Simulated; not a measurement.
{"formula": "SrPbF6", "space_group": "Fm-3m", "property": "spin–orbit splittings at the band edges", "method": {"name": "r²SCAN with spin–orbit coupling", "program": "dft", "known_error": "In our tests on 11 semiconductors with no atom heavier than tellurium, r²SCAN's split-off energies were typically 5% under the measured ones (in Carrier and Wei, arXiv:cond-mat/0403409), while its gaps are usually too narrow, and its spin splittings have had only one test against measurement (Sakano et al., arXiv:1205.3005)."}, "notes": ["The bands, and so the gap, were made self-consistent with spin–orbit coupling, with no atom moved.", "The crystal has an inversion, which with time reversal keeps every level twofold, so no band's spins are split.", "The remaining notes are on the crystal's structure and ground state.", "The gap of a halide in r²SCAN is typically 25 to 35% too narrow, by our tests."], "caution": "Some of these results are doubtful; see the notes after them.", "structure": {"cell": {"a": 8.951}, "sites": [["Sr", "4a", 0, 0, 0], ["Pb", "4b", 0.5, 0.5, 0.5], ["F", "24e", 0.2688, 0, 0]], "relaxed_in": "r²SCAN", "starting_structure": "a calculated one from the Open Quantum Materials Database"}, "values": {"r²SCAN_gap_without_the_coupling_eV": 4.66, "r²SCAN_gap_with_the_coupling_eV": 4.68, "valence_top_at": "Γ", "conduction_bottom_at": "Γ", "valence_spin_splitting_meV": 0, "valence_spin_splitting_coefficient_α_eV_Å": 0, "conduction_spin_splitting_meV": 0, "conduction_spin_splitting_coefficient_α_eV_Å": 0}, "ground_state": {"method": "r²SCAN", "program": "dft", "energy_above_hull_meV_per_atom": 33, "magnetic_order": "none"}, "notes_on_the_results": {"notes": ["Without the coupling, the valence edge at Γ is a threefold level. With it, the second pair of levels there lies under 1 meV lower than the first, and the third 32 meV lower. The closest fit to one threefold level has a split-off energy of 32 meV. That doesn't count as a value, since without the coupling another level lies 408 meV lower, and the coupling here may be strong enough to mingle the two.", "Without the coupling, the conduction edge isn't a threefold level that lies clear of the other bands, so it gets no split-off energy.", "The remaining notes are on the crystal's structure and ground state.", "The crystal lies 33 meV per atom above another structure of this formula, one built by analogy with a form of SrHfF₆, in space group P2_1/c."]}, "run_times": {"this_property": ["r²SCAN+SOC single point with band energies (8 atoms, 4×4×4 k-mesh, with a search for the band edges over many further k-points): 5 s on 16 vCPUs (AMD EPYC)."]}}